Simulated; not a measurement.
{"formula": "K2RuBr6", "space_group": "C2/m", "property": "band gap and magnetic moments under pressure", "method": {"name": "r²SCAN+rVV10, from cells of slightly less and more volume with the shape and atoms relaxed, at 0 K", "program": "dft", "known_error": "In our tests of r²SCAN on nine mostly stiff crystals without moments, the gap's dE/d ln V was on average 1.0 eV from the measured one and its dE/dP 7 meV per GPa, though a soft crystal's error per GPa can be many times that, and those tests say nothing of a magnet's slopes."}, "notes": ["The remaining notes are on the crystal's structure and ground state.", "Without a U, the gap in r²SCAN+rVV10 of a compound with moments on an open d shell can be several times too narrow.", "r²SCAN+rVV10 can choose the wrong magnetic order, or give one to a crystal that really has none."], "caution": "Some of these results are doubtful; see the notes after them.", "values": {"gap_slope_with_pressure_meV_per_GPa": -27.3, "gap_slope_with_log_volume_eV": 0.51, "least_direct_gap_slope_with_log_volume_eV": 0.48, "log_moment_slope_with_log_volume": 0.26, "hydrostatic_bulk_modulus_GPa": 18.7}, "structure": {"cell": {"a": 12.244, "b": 7.354, "c": 12.055, "beta": 102.76}, "sites": [["K", "4i", 0.1166, 0, 0.3687], ["K", "4i", 0.3812, 0, 0.1291], ["Ru", "4i", 0.2511, 0, 0.7488], ["Br", "4i", 0.0997, 0, 0.8539], ["Br", "4i", 0.4031, 0, 0.6455], ["Br", "8j", 0.1479, 0.2605, 0.1195], ["Br", "8j", 0.1495, 0.2393, 0.6181]], "relaxed_in": "r²SCAN+rVV10", "starting_structure": "a calculated one from the Materials Cloud three-dimensional crystals database, as copied in the data set Massive Atomic Diversity"}, "ground_state": {"method": "r²SCAN+rVV10", "program": "dft", "energy_above_hull_meV_per_atom": 0, "band_gap_eV": 0.37, "magnetic_order": "antiferromagnetic"}, "notes_on_the_results": {"notes": ["With 1% less and more volume (steps of 0.01 in ln V), and the shape and atoms relaxed, in the same magnetic order, the pressure changes by +0.19 and −0.18 GPa, which is a bulk modulus of 18.7 GPa. Each 1% of volume changes a by 0.37%, b by 0.27% and c by 0.44%, and the angles too.", "The r²SCAN+rVV10 gap changes by −5 meV when squeezed and by +5 meV when stretched, so dE/d ln V is 0.51 eV and dE/dP is −27.3 meV per GPa.", "The least direct gap changes by −5 meV when squeezed and by +5 meV when stretched, so its dE/d ln V is 0.48 eV and its dE/dP is −25.7 meV per GPa.", "The integral of the spin density's size, which is 0.24 μB per atom, changes by −0.27% when squeezed and by +0.25% when stretched, so d ln m/d ln V is 0.26.", "Its elastic constants didn't settle whether the structure is mechanically stable, and these results are for it with its symmetry kept.", "A slope of under 1 eV in the volume is within the method's error, so even its sign is unsure.", "The remaining notes are on the crystal's structure and ground state.", "The crystal's relaxation began in space group Fm-3m with 9 atoms in the primitive cell, and didn't keep that symmetry.", "The ground state leaves out spin–orbit coupling, which is strong on Ru, and can change or remove the moments, and with them the order and any gap."]}, "run_times": {"this_property": ["r²SCAN+rVV10 relaxation in a fixed cell, 7 runs (36 atoms, 36 k-points, spin-polarised): from 70 s (1 step) to 4.3 min (6 steps) on 16 vCPUs (AMD EPYC), summing to 19 min.", "r²SCAN+rVV10 single point with band energies, 3 runs (36 atoms, 36 k-points, bands at 15 k-points, spin-polarised): 47 to 73 s each on 16 vCPUs (AMD EPYC), summing to 3.1 min.", "Together these used 5.8 vCPU-hours."]}}